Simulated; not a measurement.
{"formula": "EuCdPb", "space_group": "P6_3mc", "property": "dilute substitutional solute", "of": {"solute": "Mn"}, "method": {"name": "r²SCAN supercell, relaxed in a fixed cell and corrected for its strain", "program": "dft", "known_error": "In pure non-magnetic metals, plain r²SCAN missed 22 measured heats of solution by 0.13 eV on average and up to 0.5, 32 changes of volume by 0.6 Å³ and up to 3.8, with transition metals' the worst, and 18 bindings with a vacancy by 0.07 eV and up to 0.2, and all three heats at saturation were 0.3 to 0.7 eV too high; no compound was checked; no magnet was checked in this functional."}, "notes": ["One atom of Mn took the place of one of Cd or Pb or Eu in a ferromagnetic supercell of 48 atoms that repeats every 10.0 Å, and the atoms were relaxed in the fixed cell. Each of three unlike sites was calculated.", "The values leave out spin–orbit coupling.", "The remaining notes are on the crystal's structure and ground state.", "r²SCAN puts Eu's filled 4f levels too high, which narrows the gap of a compound of divalent Eu or closes it, and its volume can be 5% too small.", "r²SCAN can choose the wrong magnetic order in a metal."], "caution": "The crystal's structure or ground state is in some doubt; see the notes after the results.", "values": {"replaces": "Cd", "heat_of_solution_from_its_element_eV": 0.27, "chemical_potential_of_the_replaced_atom_for_that_heat_from_its_element_eV": -0.29, "heat_of_solution_at_saturation_eV": 0.27, "change_of_volume_Å3_per_solute_atom": -7.0, "solute_moment_μB": -4.3}, "structure": {"cell": {"a": 5.025, "c": 7.967}, "sites": [["Eu", "2a", 0, 0, 0], ["Cd", "2b", "1/3", "2/3", 0.2009], ["Pb", "2b", "1/3", "2/3", 0.7917]], "relaxed_in": "r²SCAN", "starting_structure": "a calculated one from the Materials Project"}, "ground_state": {"method": "r²SCAN", "program": "dft", "energy_above_hull_meV_per_atom": 0, "magnetic_order": "ferromagnetic", "kind_of_order_is_decided_in_this_method": false}, "notes_on_the_results": {"notes": ["Its heat of solution on Cd is 0.27 eV, counted from antiferromagnetic δ-Mn (space group Im-3m, lower in r²SCAN than its usual form). That is for the growth of the host that favours the solute most, with a chemical potential, counted from the element at 0 K, of −0.29 eV for Cd, in equilibrium with solid EuPb (structure by analogy). The heat would be 0.82 eV on Pb and 1.19 eV on Eu, in the growth that favours each. So those differences needn't be site preferences. The Mn prefers the site of Cd to that of Pb by 1.06 eV where the host is grown poorest in Cd, the site of Cd to that of Pb by 0.48 eV where it is poorest in Pb, and the site of Cd to that of Eu by 0.68 eV where it is poorest in Eu. None of the compounds of Mn that were calculated would form first in that growth, so the heat at saturation is the same. The higher the heat at saturation, the less dissolves.", "With the Mn on Cd, relaxing moves the nearest atoms: 4 Pb by 0.09 Å inwards; 3 Eu by 0.02 Å inwards. The Mn ends 0.05 Å off the site, and as nearest neighbours has 4 Pb at 2.89 to 3.22 Å and 3 Eu at 3.31 Å. By the cell's stress and the host's bulk modulus, each atom of Mn would shrink the crystal by 7.0 Å³, or 24% of a mean atom's volume. The Mn has a moment of 4.34 μB, against the host's. It changes the crystal's net moment by −4.76 μB.", "On Pb the Mn would change the volume by −6.2 Å³, has a moment of 4.37 μB against the host's, and has 4 Cd at 2.79 to 3.10 Å and 3 Eu at 3.32 Å. On Eu it would change the volume by −11.3 Å³, has a moment of 4.67 μB along the host's, and has 6 Cd at 3.17 to 3.73 Å and 6 Pb at 3.17 to 3.80 Å.", "No site between the atoms was calculated. Each cell was relaxed again after the Mn had been pushed 0.3 Å off its place, so that no symmetry could hold it. That gained no more than 0.02 eV. A lower form may still have been missed. Zero-point motion and the entropy of vibrations are left out.", "The remaining notes are on the crystal's structure and ground state.", "Learned potentials relaxed some other structures of this formula and put them higher, and DFT didn't calculate them, so one may still be lower.", "The magnetic order is undecided, since the lowest states are too close to rank with confidence.", "Spin–orbit coupling takes the ground state's density of states at the Fermi level from 0.13 to 0.20 per eV per atom."]}, "run_times": {"this_property": ["Choice of a supercell: 3 s on 16 vCPUs (AMD EPYC).", "r²SCAN single point, 3 runs (6 atoms, 1,152 k-points, spin-polarised): 56 to 67 s each on 4 vCPUs (Intel Xeon), summing to 3.0 min.", "r²SCAN single point, 9 runs (48 atoms, spin-polarised): from 59 s (18 k-points) to 7.2 min (144 k-points) on 16 vCPUs, summing to 24 min.", "r²SCAN relaxation in a fixed cell, 10 runs (48 atoms, 18 k-points, spin-polarised): from 86 s (4 steps) to 6.5 min (5 steps) on 16 vCPUs, summing to 29 min.", "Together these used 14 vCPU-hours.", "Its runs, timed or not, include those on the perfect crystal, but not any shared ones behind its elements' energies and its competing phases."]}}